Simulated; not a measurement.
{"formula": "PtAs2", "space_group": "Pa-3", "property": "vacancy", "of": {"defect": "As vacancy", "charge": 0}, "method": {"name": "r²SCAN supercell, relaxed in a fixed cell", "program": "dft", "known_error": "In 25 pure metals the vacancy's energy was 0.3 eV from the measured one on average and up to 1.1 eV off, and five vacancies other than O's in compounds with a gap were 0.2 to 1.1 eV too low; no alloy or metallic compound was checked, and of magnetic compounds only two oxides, whose O vacancies were 0.3 and 0.9 eV too high."}, "notes": ["It is in a supercell of 72 atoms that repeats every 10.4 Å.", "In the compound the chemical potential of As is at most its element's, and wherever it is lower, the vacancy costs less by as much.", "Only the neutral defect was calculated, though in a crystal with a gap a charged one may cost less.", "The values leave out spin–orbit coupling."], "caution": "The crystal's structure or ground state is in some doubt; see the notes after the results.", "structure": {"cell": {"a": 6.009}, "sites": [["Pt", "4a", 0, 0, 0], ["As", "8c", 0.384, 0.384, 0.384]], "relaxed_in": "r²SCAN", "starting_structure": "a measured one from the Crystallography Open Database"}, "values": {"formation_energy_with_its_atom_put_in_its_element_eV": 3.48, "the_same_with_no_atom_moved_eV": 3.8, "element_as": "black As (space group Cmce, not its usual form)", "change_of_net_moment_muB": null}, "ground_state": {"method": "r²SCAN", "program": "dft", "energy_above_hull_meV_per_atom": 0, "magnetic_order": "none"}, "notes_on_the_results": {"notes": ["Relaxing moves the nearest atoms: 1 As by 0.35 Å inwards; 3 Pt by 0.07 Å outwards.", "It has no moment in this cell, where both spins share an odd number of electrons equally, though a lone vacancy would have at least one unpaired. The crystal's gap in r²SCAN is 0.36 eV, and the vacancy leaves 1.0 electrons in it, about 0.2 eV above the valence band, and 1.0 empty states in it, about 0.2 eV above the valence band.", "A learned potential (PET-OMat) gave DFT its first guess, and found no other low minimum by pushing the atoms around this vacancy. From the undistorted crystal, DFT reached the same energy.", "The remaining notes are on the crystal's structure and ground state.", "In r²SCAN, a gap as narrow as this crystal's is often half the real one, or less."]}, "run_times": {"this_property": ["The learned potential PET-OMat, relaxations of a supercell with a vacancy (71 atoms, 1 defect position): 30 s on 16 vCPUs (Intel Xeon).", "r²SCAN relaxation in a fixed cell, 3 runs (9 k-points): from 62 s (71 atoms, 4 steps) to 71 s (71 atoms, 5 steps) on 16 vCPUs (AMD EPYC), summing to 3.3 min.", "r²SCAN single point, 6 runs (71 atoms): from 44 s (9 k-points) to 2.1 min (9 k-points, spin-polarised) on 16 vCPUs, summing to 9.7 min.", "r²SCAN single point, 2 runs (12 atoms): 8 s (54 k-points) and 15 s (180 k-points) on 4 vCPUs (AMD EPYC).", "Together these used 3.6 vCPU-hours.", "Its runs, timed or not, include those on the perfect crystal, but not any shared ones behind its element's energy."]}}